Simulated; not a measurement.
{"formula": "MgIn2S4", "space_group": "Imma", "property": "an insulator's quasiparticle gap, as photoemission measures it", "method": {"name": "G₀W₀, starting from the crystal as relaxed in r²SCAN", "program": "dft", "settings": {"start": "PBE"}, "as_run": ["G₀W₀ from PBE, by the DFT code, on the structure that r²SCAN relaxed in the DFT code, with the screening's full dependence on frequency and without spin–orbit coupling or phonons."], "by_quantity": ["band gap, least direct gap: G₀W₀ from PBE"], "in_general": "One step of many-body perturbation theory corrects a starting functional's band edges for screened exchange and correlation. Excitons, phonons and spin–orbit coupling, which usually lower absorption edges, are left out. Started from r²SCAN it averaged 0.1 eV above 24 simple solids' measured gaps, and started from HSE06 0.3, scattering by 0.2. From r²SCAN, shallow filled d levels left gaps too narrow, by 1.4 eV in CuCl and 0.5 in ZnO, probably partly because our basis is incomplete. The DFT code calculates the quasiparticle levels. Our own scripts extrapolate them in plane waves and k-points, interpolate the corrections onto the crystal's denser bands, and for heavy atoms may estimate spin–orbit coupling from its effect in r²SCAN.", "caveats": ["One step of GW depends on its start. From PBE it usually leaves gaps too narrow, most with shallow filled d levels, or where it more than doubles PBE's gap.", "The real crystal is a cubic spinel that is mostly inverse, with Mg and In mixed on the octahedral sites. This is an ordered model of the wholly inverse one, in Imma, whose a and b axes lie at 45° to the cube's."]}, "notes": ["G₀W₀ from PBE, by the DFT code, on the structure that r²SCAN relaxed in the DFT code, with the screening's full dependence on frequency and without spin–orbit coupling or phonons."], "values": {"band_gap_by_G₀W₀_from_PBE_in_eV": 1.99, "least_direct_gap_by_G₀W₀_from_PBE_in_eV": 2.02, "excess_of_the_least_direct_gap_over_the_band_gap_by_G₀W₀_from_PBE_in_eV": 0.03}, "structure": {"cell": {"a": 7.662, "b": 7.579, "c": 10.729}, "sites": [["Mg", "4a", 0, 0, 0], ["In", "4c", 0.25, 0.25, 0.25], ["In", "4e", 0, 0.25, 0.6152], ["S", "8h", 0, 0.0121, 0.2417], ["S", "8i", 0.2283, 0.25, 0.0083]], "relaxed_in": "r²SCAN", "starting_structure": "a guess, made by putting its elements into the structure of NiFe2O4 from the Materials Project"}, "notes_on_the_results": {"notes": ["Band gap by G₀W₀: 1.99 eV, indirect, from a point near k = (0, 0.5, 0) to Γ. The least direct gap is 2.02 eV, at Γ. Other k-points, in another valley or along a flat band, lie so near an edge in energy that whether the gap is direct is too close to tell. Taken at face value, the valence band is 0.03 eV lower at Γ than at a point near k = (0, 0.5, 0). In r²SCAN the valence-band top is at Γ, where G₀W₀'s band is too near its own top to tell which is higher. Here k is in the reciprocal axes of the conventional cell.", "In PBE, G₀W₀'s two edge states lie 1.04 eV apart. With bare exact exchange in place of PBE's exchange and correlation they would lie 7.3 eV apart, so screening takes back 5.3 eV. The quasiparticles' weights Z are 0.74 at the top and 0.78 at the bottom.", "Convergence: 32 k-points, with the screening and the empty bands cut off at 100 eV, give an unconverged 1.89 eV. Extrapolating the mesh, from 16 and 32 points, changes that by +0.06 eV. Extrapolating the basis, by runs with harder PAW files and cutoffs of up to 260 eV on a coarser mesh, and by a remainder that is fitted to higher cutoffs in small cells, changes it by +0.04 eV. The numerical error is about ±0.07 eV, mostly from the basis.", "Spin–orbit coupling changes r²SCAN's gap by under 0.02 eV."], "on_the_method": {"caveats": ["The numerical error is about ±0.07 eV, mostly from the basis."], "uncertainty_of_the_calculation": {"band gap": "0.07 eV"}}}, "run_times": {"this_calculation": ["G₀W₀@PBE quasiparticle energies with their ground state, 5 runs (14 atoms): from 24 s (1 k-point, 767 bands, 100 eV screening cutoff) to 3.8 min (16 k-points, 767 bands, 100 eV screening cutoff) on 4 vCPUs (AMD EPYC), summing to 8.9 min.", "G₀W₀@PBE quasiparticle energies with their ground state, 2 runs (14 atoms): 1.8 min (1 k-point, 3,041 bands, 260 eV screening cutoff) and 7.4 min (32 k-points, 767 bands, 100 eV screening cutoff) on 16 vCPUs (AMD EPYC).", "r²SCAN single point with band energies, 3 runs (14 atoms, 3×3×3 k-mesh, bands at 1 k-point): 5 s each on 4 vCPUs (AMD EPYC), summing to 15 s.", "r²SCAN+SOC single point with band energies (14 atoms, 3×3×3 k-mesh, with a search for the band edges over many further k-points): 12 s on 16 vCPUs (AMD EPYC).", "Together these used 3.1 vCPU-hours."]}}